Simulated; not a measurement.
{"formula": "Ir5PtAl6", "space_group": "Cmmm", "property": "electric field gradients and quadrupole couplings", "method": {"name": "r²SCAN", "program": "dft", "known_error": "These runs use's own PAW data, which differ from the ground state's."}, "notes": ["The gradients are for atoms at rest. Vzz is the tensor's principal value of largest size. A coupling is the size of eQVzz/h, for the isotope's tabulated quadrupole moment Q (Stone, IAEA, INDC(NDS)-0833, 2021). A site's number counts its element's sites in the structure's order.", "Spin–orbit coupling is left out, which can move the gradients at and beside Ir and Pt. In our tests it moved some heavy elements' by next to nothing, and Bi's in Bi₂Se₃ by over half.", "We haven't compared a gradient at Pt with measurement, so the known error doesn't cover it."], "caution": "Some of these results are doubtful; see the notes after them.", "structure": {"cell": {"a": 4.128, "b": 12.384, "c": 6.391}, "sites": [["Ir", "2a", 0, 0, 0], ["Ir", "4i", 0, 0.3339, 0], ["Ir", "4j", 0, 0.3341, 0.5], ["Pt", "2d", 0, 0, 0.5], ["Al", "4l", 0, 0.5, 0.2444], ["Al", "8n", 0, 0.1681, 0.2467]], "relaxed_in": "r²SCAN", "starting_structure": "a calculated one from the Alexandria database"}, "values": {"sites": {"Ir1": {"Vzz_1e21_V_per_m2": 17.0, "asymmetry": 0.03, "Vzz_axis": "along c", "isotope": "191Ir", "quadrupole_coupling_size_MHz": 335, "highest_NQR_line_MHz": 168}, "Ir2": {"Vzz_1e21_V_per_m2": 16.3, "asymmetry": 0.01, "Vzz_axis": "along c", "isotope": "191Ir", "quadrupole_coupling_size_MHz": 322, "highest_NQR_line_MHz": 161}, "Ir3": {"Vzz_1e21_V_per_m2": 10.6, "asymmetry": 0.0, "Vzz_axis": "along c", "isotope": "191Ir", "quadrupole_coupling_size_MHz": 208, "highest_NQR_line_MHz": 104}, "Pt": {"Vzz_1e21_V_per_m2": 10.7, "asymmetry": 0.05}, "Al1": {"Vzz_1e21_V_per_m2": 0.48, "asymmetry": 0.39, "isotope": "27Al", "quadrupole_coupling_size_MHz": 1.71, "highest_NQR_line_MHz": 0.499}, "Al2": {"Vzz_1e21_V_per_m2": -0.38, "asymmetry": 0.99, "isotope": "27Al", "quadrupole_coupling_size_MHz": 1.36, "highest_NQR_line_MHz": 0.36}}}, "ground_state": {"method": "r²SCAN", "program": "dft", "energy_above_hull_meV_per_atom": 40, "magnetic_order": "none"}, "notes_on_the_results": {"notes": ["At Ir3, a coarser mesh of k-points changes the gradient by 7%.", "By Löwdin's projections in the DFT code, Ir1's d orbitals hold 8.23 electrons, and dxy + dx²−y² − (dxz + dyz)/2 − dz² is −0.14, with z along the axis of Vzz; Ir2's d orbitals hold 8.21 electrons, and dxy + dx²−y² − (dxz + dyz)/2 − dz² is −0.07, with z along the axis of Vzz; Ir3's d orbitals hold 8.23 electrons, and dxy + dx²−y² − (dxz + dyz)/2 − dz² is −0.04, with z along the axis of Vzz. These counts move charge from anions to cations, so they compare only between sites with like neighbours, and to about 0.03 electron. A positive imbalance makes Vzz more positive, but uneven p orbitals, which aren't counted, often outweigh it.", "The gradient at Pt is what is left of large parts that cancel.", "The gradient at Ir1, Ir2 and Ir3 is less sure than the known error says.", "At Pt, Al1 and Al2, a coarser mesh of k-points may change the gradient by up to a quarter, or by 0.04 × 10²¹ V/m² where it is small.", "Where the asymmetry is near 1, Vzz's sign and axis say little."]}, "run_times": {"this_property": ["r²SCAN single point with electric field gradients (12 atoms, 1,152 k-points): 1.7 min on 4 vCPUs (Intel Xeon).", "r²SCAN single point with electric field gradients on a coarser k-mesh as a check (12 atoms, 540 k-points): 45 s on 4 vCPUs (Intel Xeon).", "r²SCAN single point (12 atoms, 540 k-points): 44 s on 4 vCPUs (AMD EPYC).", "Together these used 13 vCPU-minutes."]}}